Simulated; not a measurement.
{"formula": "Cu3MnCr8Se16", "space_group": "R3m", "property": "electric field gradients and quadrupole couplings", "method": {"name": "r²SCAN", "program": "dft", "known_error": "In our tests on 74 crystals, none a known magnet or with a U, 83 quadrupole couplings lay typically 10% from the measured ones, but small ones can be far off, and in four salts with nearly degenerate d orbitals Fe's Mössbauer splittings were mostly 1.6 to 3 times too large."}, "notes": ["The gradients are those of the magnetic state, whose order, uneven filling of the orbitals or slight distortion can give a site a gradient or an asymmetry that the structure's symmetry forbids. An NQR line leaves out the hyperfine field of that order, which would split it.", "The remaining notes are on the crystal's structure and ground state.", "Without a U, r²SCAN can turn an insulating sulfide or selenide with moments into a metal, as r²SCAN did GaV₄S₈ in our tests, though most such metals had no gap in HSE06 either.", "r²SCAN can give a metal moments that are too large, or that the real one lacks, and can choose the wrong order."], "caution": "Some of these results are doubtful; see the notes after them.", "values": {"sites": null}, "structure": {"cell": {"a": 7.382, "c": 36.198}, "sites": [["Cu", "3a", 0, 0, 0], ["Cu", "3a", 0, 0, 0.1251], ["Cu", "3a", 0, 0, 0.5004], ["Mn", "3a", 0, 0, 0.6255], ["Cr", "3a", 0, 0, 0.3142], ["Cr", "3a", 0, 0, 0.8119], ["Cr", "9b", 0.1651, 0.8349, 0.3971], ["Cr", "9b", 0.165, 0.835, 0.8946], ["Se", "3a", 0, 0, 0.1908], ["Se", "3a", 0, 0, 0.4347], ["Se", "3a", 0, 0, 0.6933], ["Se", "3a", 0, 0, 0.9335], ["Se", "9b", 0.1531, 0.8469, 0.2691], ["Se", "9b", 0.1576, 0.8424, 0.7699], ["Se", "9b", 0.1763, 0.8237, 0.0228], ["Se", "9b", 0.1765, 0.8235, 0.5215]], "relaxed_in": "r²SCAN", "starting_structure": "a guess, made by putting other elements into another crystal's structure, and relaxing or resizing it with learned potentials"}, "ground_state": {"method": "r²SCAN", "program": "dft", "energy_above_hull_meV_per_atom": 2, "magnetic_order": "ferromagnetic"}, "notes_on_the_results": {"notes": ["The gradients are for atoms at rest. Vzz is the tensor's principal value of largest size, in 10²¹ V/m², and η its asymmetry. C_Q is the size of eQVzz/h, for ⁶³Cu, which has spin 3/2 and Q = −220 mb (Stone, IAEA, INDC(NDS)-0833, 2021). A site's number counts its element's sites in the structure's order. None is given as a value, since a gradient at Cu didn't settle.", "The gradient at Cu1 didn't settle, since its Vzz of about −0.63 changes by 0.16 on a coarser mesh of k-points.", "The gradient at Cu2 didn't settle, since its Vzz of about +0.17 changes by 0.05 on a coarser mesh of k-points.", "At Cu3, Vzz = +0.31 along c (towards a neighbouring Se) and η = 0, so ⁶³Cu has C_Q = 1.63 MHz and its NQR line at 0.816 MHz. A coarser mesh of k-points changes it by 11%.", "By Löwdin's projections, Cu3's d orbitals hold 9.71 electrons, and dxy + dx²−y² − (dxz + dyz)/2 − dz² is 0.00, with z along the axis of Vzz. These counts move charge from anions to cations, so they compare only between sites with like neighbours, and to about 0.03 electron. A positive imbalance makes Vzz more positive, but uneven p orbitals, which aren't counted, often outweigh it.", "Vzz at other sites: Mn −0.22, Cr1 −0.68, Cr2 −0.14, Cr3 −0.42, Cr4 −0.52, Se1 +2.68, Se2 +2.12, Se3 +0.95, Se4 +2.32, Se5 +1.48, Se6 +2.13, Se7 +2.68, Se8 +2.42. Vzz at Mn is unsure, since it changes much with the k-points.", "At another element's site that isn't called unsure, a coarser mesh of k-points may change the gradient by up to a quarter, or by 0.04 × 10²¹ V/m² where it is small.", "The remaining notes are on the crystal's structure and ground state.", "The ground state's Fermi level lies about 0.6 eV below a gap of about 0.5 eV, with 3 holes between them for every 28 atoms."]}, "run_times": {"this_property": ["r²SCAN single point with electric field gradients, 2 runs (28 atoms, spin-polarised): 2.7 min (108 k-points) and 4.0 min (196 k-points) on 16 vCPUs (AMD EPYC).", "r²SCAN single point (28 atoms, 196 k-points, spin-polarised): 4.7 min on 16 vCPUs (AMD EPYC).", "Together these used 3.0 vCPU-hours."]}}